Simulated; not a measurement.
{"formula": "Ga4SnO7", "space_group": "Pmn2_1", "property": "point defect", "of": {"defect": "O vacancy", "site": ["O", "4b", 0.1425, 0.1784, 0.651]}, "method": {"name": "HSE06 supercell at one k-point, with the atoms held where r²SCAN left them after a search in PBEsol, and corrected for its size", "program": "VASP 6.6.1, with our DFT code for the band gap and the permittivities, and pydefect 0.10.1 for the correction", "known_error": "Seven anion vacancies' levels were 0.5 eV from measured ones on average."}, "notes": ["VASP then ran HSE06 on four of the defect's structures and on the perfect cell, with the atoms held. Those are the states that were stable in r²SCAN or might become so, and the hybrid hasn't tested any other charge. The valence-band top is the perfect cell's highest level, moved by r²SCAN's step from its k-point to the true top, and the gap of 3.9 eV is HSE06's by our DFT code. These values leave out spin–orbit coupling, which hardly changes the ground state's gap.", "Only the nearest neighbours are listed, so longer bonds may be left out.", "The remaining notes are on the crystal's structure and ground state.", "The gap in r²SCAN is typically 20 to 30% too narrow, by our tests."], "caution": "Some of these results are doubtful; see the notes after them.", "values": {"host_band_gap_eV": 3.9, "stable_charges": [2, 0], "further_charges_may_be_stable": true, "transition_levels": [{"charges": "+2/0", "above_valence_band_eV": 1.67, "below_conduction_band_eV": 2.23}]}, "structure": {"cell": {"a": 12.953, "b": 5.329, "c": 5.065}, "sites": [["Ga", "4b", 0.1195, 0.1704, 0], ["Ga", "4b", 0.2441, 0.681, 0.0185], ["Sn", "2a", 0, 0.6689, 0.3467], ["O", "2a", 0, 0.329, 0.1061], ["O", "4b", 0.1188, 0.8344, 0.0965], ["O", "4b", 0.1425, 0.1784, 0.651], ["O", "4b", 0.2253, 0.3591, 0.1608]], "relaxed_in": "r²SCAN", "starting_structure": "a calculated one from the Alexandria database"}, "ground_state": {"method": "r²SCAN", "program": "our DFT code", "energy_above_hull_meV_per_atom": 95, "magnetic_order": "none"}, "notes_on_the_results": {"notes": ["Charges from +2 to 0 were calculated, in a supercell of 96 atoms whose images lie 10.7 Å apart. There, at one mean-value k-point, away from Γ, VASP relaxed ten defect structures with PBEsol, and then, with r²SCAN, the best at each charge that the defect held. A relaxation stops, often at its first step in the second functional, once it is predicted to gain under 4 meV more in the first or 8 meV in the second, and that gain is counted. One that runs out of steps may have up to 50 meV left. The size correction (after Kumagai and Oba) uses a static permittivity of 6.7 to 10.3 by axis. Of three sites it is on the one that is lowest at a charge of +2, by 0.55 and 2.29 eV in PBEsol. Its other charges were started only there, and on another site its levels may differ. Of the four sites that O has, only three were calculated.", "As the Fermi level rises through the gap, the defect's charge goes from +2 to 0. (+2/0) lies 1.67 eV above the valence-band top and 2.23 eV below the conduction-band bottom. It takes more than one electron at once (negative U), and there the charge +1 lies 0.75 eV higher. No negative state was found to be stable in the gap.", "Counting from the valence-band top, the study from r²SCAN's energies, in the same gap, has (+2/0) at 1.56 eV.", "At a charge of +2, one Ga atom nearby moves 1.5 Å away from the site, and then has 4 O at 1.81 to 1.92 Å, while one other Ga atom moves 0.9 Å away from the site. At a charge of 0, its 2 nearest Ga (at first 1.79 Å away) move about 0.3 Å inwards.", "No run was made at a negative charge, since the search stops where PBEsol shows no level of the defect's own for more electrons, so such a state isn't ruled out.", "HSE06 often makes so wide a gap too narrow, by a few tenths of an eV or, in the widest, by over 2 eV, so levels may lie further from one edge or both than is given, and one just inside the true gap may be missed."]}, "run_times": {"this_property": ["Our DFT code, r²SCAN single point (24 atoms, 36 k-points): 19 s on 4 vCPUs (AMD EPYC).", "Our DFT code, HSE06 single point with band energies (24 atoms, 18 k-points, bands at 1 k-point): 94 s on 16 vCPUs (AMD EPYC).", "Our DFT code, r²SCAN single point with band energies (24 atoms, 64 k-points, bands at 4 k-points): 26 s on 4 vCPUs (AMD EPYC).", "Our DFT code, r²SCAN DFPT Γ-point phonons, permittivity and Born charges with their ground state (24 atoms, 36 k-points, further k-points of its own for the field's response): 2.2 min on 16 vCPUs (AMD EPYC).", "pydefect, finite-size charge corrections, 17 runs: 2 to 6 s each on 4 vCPUs (AMD EPYC), summing to 49 s.", "Its runs, timed or not, include those on the perfect crystal, and the semilocal search for the defect's structures."]}}